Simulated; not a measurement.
{"formula": "C4H12N2O13Sr2", "space_group": "P-1", "property": "electric field gradients and quadrupole couplings", "method": {"name": "r²SCAN+rVV10", "program": "dft", "known_error": "In our tests on 74 crystals, 83 quadrupole couplings of various elements lay typically 10% from the measured ones, and within 25% four times in five, though small ones can be far off."}, "notes": ["The gradients are for atoms at rest. Vzz is the tensor's principal value of largest size. A coupling is the size of eQVzz/h, for the isotope's tabulated quadrupole moment Q (Stone, IAEA, INDC(NDS)-0833, 2021). A site's number counts its element's sites in the structure's order.", "Our tests had no ²H, and no ¹⁴N in a molecule. Where water or a CH₃, NH₃ or NH₄ group turns, a measured coupling is an average, and can be far smaller.", "The remaining notes are on the crystal's structure and ground state.", "The gap in r²SCAN+rVV10 is typically 20 to 30% too narrow, by our tests."], "caution": "Some of these results are doubtful; see the notes after them.", "values": {"sites": {"Sr1": {"Vzz_1e21_V_per_m2": 3.62, "asymmetry": 0.85, "isotope": "87Sr", "quadrupole_coupling_size_MHz": 26.7, "highest_NQR_line_MHz": 4.17}, "Sr2": {"Vzz_1e21_V_per_m2": 4.37, "asymmetry": 0.65, "isotope": "87Sr", "quadrupole_coupling_size_MHz": 32.2, "highest_NQR_line_MHz": 5.18}, "C1": {"Vzz_1e21_V_per_m2": 0.78, "asymmetry": 0.48}, "C2": {"Vzz_1e21_V_per_m2": 4.2, "asymmetry": 0.38}, "C3": {"Vzz_1e21_V_per_m2": 4.18, "asymmetry": 0.38}, "C4": {"Vzz_1e21_V_per_m2": 0.79, "asymmetry": 0.35}, "O1": {"Vzz_1e21_V_per_m2": 21.9, "asymmetry": 0.72, "isotope": "17O", "quadrupole_coupling_size_MHz": 13.6, "highest_NQR_line_MHz": 3.75}, "O2": {"Vzz_1e21_V_per_m2": -12.8, "asymmetry": 0.88, "isotope": "17O", "quadrupole_coupling_size_MHz": 7.93, "highest_NQR_line_MHz": 2.14}, "O3": {"Vzz_1e21_V_per_m2": -12.6, "asymmetry": 0.61, "isotope": "17O", "quadrupole_coupling_size_MHz": 7.79, "highest_NQR_line_MHz": 2.2}, "O4": {"Vzz_1e21_V_per_m2": -12.4, "asymmetry": 0.64, "isotope": "17O", "quadrupole_coupling_size_MHz": 7.69, "highest_NQR_line_MHz": 2.16}, "O5": {"Vzz_1e21_V_per_m2": 21.0, "asymmetry": 0.83, "isotope": "17O", "quadrupole_coupling_size_MHz": 13.0, "highest_NQR_line_MHz": 3.53}, "O6": {"Vzz_1e21_V_per_m2": 21.3, "asymmetry": 0.8, "isotope": "17O", "quadrupole_coupling_size_MHz": 13.2, "highest_NQR_line_MHz": 3.6}, "O7": {"Vzz_1e21_V_per_m2": 21.6, "asymmetry": 0.79, "isotope": "17O", "quadrupole_coupling_size_MHz": 13.4, "highest_NQR_line_MHz": 3.66}, "O8": {"Vzz_1e21_V_per_m2": 21.4, "asymmetry": 0.73, "isotope": "17O", "quadrupole_coupling_size_MHz": 13.3, "highest_NQR_line_MHz": 3.67}, "O9": {"Vzz_1e21_V_per_m2": -12.5, "asymmetry": 0.6, "isotope": "17O", "quadrupole_coupling_size_MHz": 7.75, "highest_NQR_line_MHz": 2.19}, "O10": {"Vzz_1e21_V_per_m2": -12.6, "asymmetry": 0.6, "isotope": "17O", "quadrupole_coupling_size_MHz": 7.81, "highest_NQR_line_MHz": 2.21}, "O11": {"Vzz_1e21_V_per_m2": -14.6, "asymmetry": 0.82, "isotope": "17O", "quadrupole_coupling_size_MHz": 9.06, "highest_NQR_line_MHz": 2.47}, "O12": {"Vzz_1e21_V_per_m2": -14.2, "asymmetry": 0.82, "isotope": "17O", "quadrupole_coupling_size_MHz": 8.77, "highest_NQR_line_MHz": 2.39}, "O13": {"Vzz_1e21_V_per_m2": 21.0, "asymmetry": 0.84, "isotope": "17O", "quadrupole_coupling_size_MHz": 13.0, "highest_NQR_line_MHz": 3.53}, "N1": {"Vzz_1e21_V_per_m2": 0.32, "asymmetry": 0.96, "Vzz_axis": "at 30° to its shortest bond (to O)", "isotope": "14N", "quadrupole_coupling_size_MHz": 0.158, "highest_NQR_line_MHz": 0.156}, "N2": {"Vzz_1e21_V_per_m2": -0.4, "asymmetry": 0.34, "Vzz_axis": "at 78° to its shortest bond (to O)", "isotope": "14N", "quadrupole_coupling_size_MHz": 0.197, "highest_NQR_line_MHz": 0.164}, "H1": {"Vzz_1e21_V_per_m2": 3.47, "asymmetry": 0.11, "isotope": "2H", "quadrupole_coupling_size_MHz": 0.239, "highest_NQR_line_MHz": 0.186}, "H2": {"Vzz_1e21_V_per_m2": 2.84, "asymmetry": 0.03, "isotope": "2H", "quadrupole_coupling_size_MHz": 0.196, "highest_NQR_line_MHz": 0.149}, "H3": {"Vzz_1e21_V_per_m2": 2.79, "asymmetry": 0.03, "isotope": "2H", "quadrupole_coupling_size_MHz": 0.193, "highest_NQR_line_MHz": 0.146}, "H4": {"Vzz_1e21_V_per_m2": 2.77, "asymmetry": 0.02, "isotope": "2H", "quadrupole_coupling_size_MHz": 0.191, "highest_NQR_line_MHz": 0.144}, "H5": {"Vzz_1e21_V_per_m2": 3.7, "asymmetry": 0.1, "isotope": "2H", "quadrupole_coupling_size_MHz": 0.256, "highest_NQR_line_MHz": 0.199}, "H6": {"Vzz_1e21_V_per_m2": 3.58, "asymmetry": 0.13, "isotope": "2H", "quadrupole_coupling_size_MHz": 0.247, "highest_NQR_line_MHz": 0.194}, "H7": {"Vzz_1e21_V_per_m2": 4.07, "asymmetry": 0.11, "isotope": "2H", "quadrupole_coupling_size_MHz": 0.281, "highest_NQR_line_MHz": 0.219}, "H8": {"Vzz_1e21_V_per_m2": 3.84, "asymmetry": 0.13, "isotope": "2H", "quadrupole_coupling_size_MHz": 0.265, "highest_NQR_line_MHz": 0.208}, "H9": {"Vzz_1e21_V_per_m2": 3.89, "asymmetry": 0.11, "isotope": "2H", "quadrupole_coupling_size_MHz": 0.269, "highest_NQR_line_MHz": 0.209}, "H10": {"Vzz_1e21_V_per_m2": 2.73, "asymmetry": 0.03, "isotope": "2H", "quadrupole_coupling_size_MHz": 0.188, "highest_NQR_line_MHz": 0.143}, "H11": {"Vzz_1e21_V_per_m2": 2.83, "asymmetry": 0.03, "isotope": "2H", "quadrupole_coupling_size_MHz": 0.196, "highest_NQR_line_MHz": 0.148}, "H12": {"Vzz_1e21_V_per_m2": 2.83, "asymmetry": 0.04, "isotope": "2H", "quadrupole_coupling_size_MHz": 0.195, "highest_NQR_line_MHz": 0.148}}}, "structure": {"cell": {"a": 7.407, "b": 7.914, "c": 12.405, "alpha": 107.38, "beta": 93.18, "gamma": 88.19}, "sites": [["Sr", "2i", 0.0181, 0.0631, 0.1749], ["Sr", "2i", 0.4544, 0.8554, 0.3282], ["C", "2i", 0.0709, 0.2665, 0.5251], ["C", "2i", 0.1752, 0.1036, 0.4622], ["C", "2i", 0.3271, 0.8742, 0.039], ["C", "2i", 0.4774, 0.7651, 0.9736], ["O", "2i", 0.0644, 0.3574, 0.1231], ["O", "2i", 0.0547, 0.2752, 0.8909], ["O", "2i", 0.1334, 0.0258, 0.3591], ["O", "2i", 0.1987, 0.9322, 0.9876], ["O", "2i", 0.2093, 0.3676, 0.2804], ["O", "2i", 0.2256, 0.5873, 0.2093], ["O", "2i", 0.2313, 0.709, 0.7086], ["O", "2i", 0.2874, 0.9889, 0.7496], ["O", "2i", 0.3056, 0.0488, 0.5135], ["O", "2i", 0.3303, 0.903, 0.145], ["O", "2i", 0.3289, 0.3855, 0.7806], ["O", "2i", 0.4468, 0.6145, 0.4232], ["O", "2i", 0.4732, 0.7975, 0.6496], ["N", "2i", 0.1682, 0.4388, 0.2051], ["N", "2i", 0.3315, 0.8301, 0.7021], ["H", "2i", 0.0559, 0.67, 0.1314], ["H", "2i", 0.0409, 0.7029, 0.527], ["H", "2i", 0.0208, 0.2461, 0.6013], ["H", "2i", 0.1633, 0.3781, 0.5521], ["H", "2i", 0.0676, 0.3229, 0.9729], ["H", "2i", 0.2274, 0.3591, 0.8195], ["H", "2i", 0.2949, 0.4867, 0.7549], ["H", "2i", 0.37, 0.5134, 0.389], ["H", "2i", 0.442, 0.6438, 0.5048], ["H", "2i", 0.4398, 0.6256, 0.9485], ["H", "2i", 0.4975, 0.8003, 0.8966], ["H", "2i", 0.3982, 0.2186, 0.9736]], "relaxed_in": "r²SCAN+rVV10", "starting_structure": "a measured one from the Crystallography Open Database"}, "ground_state": {"method": "r²SCAN+rVV10", "program": "dft", "energy_above_hull_meV_per_atom": 336, "magnetic_order": "none"}, "notes_on_the_results": {"notes": ["By Löwdin's projections, N1's p orbital along the axis of Vzz holds 0.99 electrons, and the two across it 1.07 each on average; N2's p orbital along the axis of Vzz holds 1.15 electrons, and the two across it 0.99 each on average. These counts move charge from anions to cations, so they compare only between sites with like neighbours, and to about 0.03 electron. In our tests an imbalance of under 0.2 electron followed the gradient poorly.", "Where the asymmetry is near 1, Vzz's sign and axis say little.", "The remaining notes are on the crystal's structure and ground state.", "Its volume ends 7% smaller than in the measured structure from which it began."]}, "run_times": {"this_property": ["r²SCAN+rVV10 single point with electric field gradients (66 atoms, 72 k-points): 37 s on 16 vCPUs (AMD EPYC).", "r²SCAN+rVV10 single point (66 atoms, 72 k-points): 61 s on 16 vCPUs (AMD EPYC).", "Together these used 26 vCPU-minutes."]}}